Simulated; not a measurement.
{"series": "The cleavage of L1₀ crystals on (1 0 0)", "what_changes": "the crystal", "about": "These values are gathered from the members' own records, and the series may have further members that aren't given here. A pair of members is compared in the methods that have both. The methods disagree on it if two put it in opposite orders, each by more than any stated margin, and it's otherwise too close to tell if one is within that margin. Signs are counted likewise. A percentage is null where the mean size is within the margin. Agreement between methods doesn't show that they're right.", "quantities": [{"quantity": "the lowest relaxed work of separation, in J/m²", "methods_and_checks": ["The work of separation is the energy to part the crystal at a cut, per unit area, and so is the sum of the two new faces' energies. The rigid one moves the two sides apart with no atom relaxed, and the traction is its slope with the opening. r²SCAN relaxed a member in VASP 6.6.1 (a patched build), and any other functional is a single point on its structures, strained to its own lattice but for HSE06 and r²SCAN+rVV10. The main method missed its check against published measurements, most of them taken from abstracts or at second hand: Griffith's toughness was off by 64% (1.3 MPa√m) at the median of 12 measured planes of metallic crystals, and too low in 9, as plastic flow adds to the real one, and the order was right in 60% of the pairs whose measurements differ by over 30%. The plane of lowest toughness was one that is seen to cleave most readily in 36 of 47 crystals."], "members": [{"member": "TiAl", "note": "From either of two starts, a single point for PBEsol's value kept under half the moments of the state that it repeats, so it may be another magnetic state's. From either of two starts, a single point for RPBE's value kept under half the moments of the state that it repeats, so it may be another magnetic state's. r²SCAN gave the host's atoms at the faces moments of up to 0.75 μB, though the crystal isn't a magnet. It tends to overstate metals' magnetism.", "r2SCAN": 3.42, "PBEsol": 3.68, "RPBE": 3.03, "r2SCAN+rVV10": 3.78}, {"member": "CuAu", "r2SCAN": 2.55, "PBEsol": 2.85, "RPBE": 1.737, "r2SCAN+rVV10": 3.17}], "agreement": {"margin": 0.03, "all methods": {"on_each_member's_sign": {"agree": 2, "disagree": 0}, "on_each_pair's_order": {"agree": 1, "disagree": 0}}, "PBEsol against r2SCAN": {"on_each_member's_sign": {"agree": 2, "disagree": 0}, "on_each_pair's_order": {"agree": 1, "disagree": 0}, "mean_difference": 0.28, "mean_absolute_difference_as_percent_of_the_mean_size": 9.4, "mean_absolute_difference_in_changes_between_members_as_percent_of_their_mean_size": 4.6}, "RPBE against r2SCAN": {"on_each_member's_sign": {"agree": 2, "disagree": 0}, "on_each_pair's_order": {"agree": 1, "disagree": 0}, "mean_difference": -0.601, "mean_absolute_difference_as_percent_of_the_mean_size": 20.2, "mean_absolute_difference_in_changes_between_members_as_percent_of_their_mean_size": 48.6}, "r2SCAN+rVV10 against r2SCAN": {"on_each_member's_sign": {"agree": 2, "disagree": 0}, "on_each_pair's_order": {"agree": 1, "disagree": 0}, "mean_difference": 0.49, "mean_absolute_difference_as_percent_of_the_mean_size": 16.4, "mean_absolute_difference_in_changes_between_members_as_percent_of_their_mean_size": 29.9}}}, {"quantity": "the rigid work of separation, in J/m²", "methods_and_checks": ["The work of separation is the energy to part the crystal at a cut, per unit area, and so is the sum of the two new faces' energies. The rigid one moves the two sides apart with no atom relaxed, and the traction is its slope with the opening. r²SCAN relaxed a member in VASP 6.6.1 (a patched build), and any other functional is a single point on its structures, strained to its own lattice but for HSE06 and r²SCAN+rVV10. The main method missed its check against published measurements, most of them taken from abstracts or at second hand: Griffith's toughness was off by 64% (1.3 MPa√m) at the median of 12 measured planes of metallic crystals, and too low in 9, as plastic flow adds to the real one, and the order was right in 60% of the pairs whose measurements differ by over 30%. The plane of lowest toughness was one that is seen to cleave most readily in 36 of 47 crystals."], "members": [{"member": "TiAl", "note": "From either of two starts, a single point for PBEsol's value kept under half the moments of the state that it repeats, so it may be another magnetic state's. From either of two starts, a single point for RPBE's value kept under half the moments of the state that it repeats, so it may be another magnetic state's. r²SCAN gave the host's atoms at the faces moments of up to 0.75 μB, though the crystal isn't a magnet. It tends to overstate metals' magnetism.", "r2SCAN": 3.44, "PBEsol": 3.7, "RPBE": 3.05, "r2SCAN+rVV10": 3.81}, {"member": "CuAu", "r2SCAN": 2.58, "PBEsol": 2.88, "RPBE": 1.768, "r2SCAN+rVV10": 3.22}], "agreement": {"margin": 0.03, "all methods": {"on_each_member's_sign": {"agree": 2, "disagree": 0}, "on_each_pair's_order": {"agree": 1, "disagree": 0}}, "PBEsol against r2SCAN": {"on_each_member's_sign": {"agree": 2, "disagree": 0}, "on_each_pair's_order": {"agree": 1, "disagree": 0}, "mean_difference": 0.28, "mean_absolute_difference_as_percent_of_the_mean_size": 9.3, "mean_absolute_difference_in_changes_between_members_as_percent_of_their_mean_size": 4.7}, "RPBE against r2SCAN": {"on_each_member's_sign": {"agree": 2, "disagree": 0}, "on_each_pair's_order": {"agree": 1, "disagree": 0}, "mean_difference": -0.601, "mean_absolute_difference_as_percent_of_the_mean_size": 20.0, "mean_absolute_difference_in_changes_between_members_as_percent_of_their_mean_size": 49.1}, "r2SCAN+rVV10 against r2SCAN": {"on_each_member's_sign": {"agree": 2, "disagree": 0}, "on_each_pair's_order": {"agree": 1, "disagree": 0}, "mean_difference": 0.505, "mean_absolute_difference_as_percent_of_the_mean_size": 16.8, "mean_absolute_difference_in_changes_between_members_as_percent_of_their_mean_size": 31.4}}}, {"quantity": "the peak of the rigid traction, in GPa", "methods_and_checks": ["The work of separation is the energy to part the crystal at a cut, per unit area, and so is the sum of the two new faces' energies. The rigid one moves the two sides apart with no atom relaxed, and the traction is its slope with the opening. r²SCAN relaxed a member in VASP 6.6.1 (a patched build), and any other functional is a single point on its structures, strained to its own lattice but for HSE06 and r²SCAN+rVV10. The main method missed its check against published measurements, most of them taken from abstracts or at second hand: Griffith's toughness was off by 64% (1.3 MPa√m) at the median of 12 measured planes of metallic crystals, and too low in 9, as plastic flow adds to the real one, and the order was right in 60% of the pairs whose measurements differ by over 30%. The plane of lowest toughness was one that is seen to cleave most readily in 36 of 47 crystals."], "members": [{"member": "TiAl", "note": "From either of two starts, a single point for PBEsol's value kept under half the moments of the state that it repeats, so it may be another magnetic state's. From either of two starts, a single point for RPBE's value kept under half the moments of the state that it repeats, so it may be another magnetic state's. r²SCAN gave the host's atoms at the faces moments of up to 0.75 μB, though the crystal isn't a magnet. It tends to overstate metals' magnetism.", "r2SCAN": 22.5, "PBEsol": 22.3, "RPBE": 19.8, "r2SCAN+rVV10": 23.2}, {"member": "CuAu", "r2SCAN": 18.3, "PBEsol": 20.9, "RPBE": 14.4, "r2SCAN+rVV10": 20.3}], "agreement": {"margin": 0.3, "all methods": {"on_each_member's_sign": {"agree": 2, "disagree": 0}, "on_each_pair's_order": {"agree": 1, "disagree": 0}}, "PBEsol against r2SCAN": {"on_each_member's_sign": {"agree": 2, "disagree": 0}, "on_each_pair's_order": {"agree": 1, "disagree": 0}, "mean_difference": 1.2, "mean_absolute_difference_as_percent_of_the_mean_size": 6.9, "mean_absolute_difference_in_changes_between_members_as_percent_of_their_mean_size": 66.7}, "RPBE against r2SCAN": {"on_each_member's_sign": {"agree": 2, "disagree": 0}, "on_each_pair's_order": {"agree": 1, "disagree": 0}, "mean_difference": -3.3, "mean_absolute_difference_as_percent_of_the_mean_size": 16.2, "mean_absolute_difference_in_changes_between_members_as_percent_of_their_mean_size": 28.6}, "r2SCAN+rVV10 against r2SCAN": {"on_each_member's_sign": {"agree": 2, "disagree": 0}, "on_each_pair's_order": {"agree": 1, "disagree": 0}, "mean_difference": 1.35, "mean_absolute_difference_as_percent_of_the_mean_size": 6.6, "mean_absolute_difference_in_changes_between_members_as_percent_of_their_mean_size": 31.0}}}, {"quantity": "Griffith's toughness at its least, in MPa√m", "methods_and_checks": ["The work of separation is the energy to part the crystal at a cut, per unit area, and so is the sum of the two new faces' energies. The rigid one moves the two sides apart with no atom relaxed, and the traction is its slope with the opening. r²SCAN relaxed a member in VASP 6.6.1 (a patched build), and any other functional is a single point on its structures, strained to its own lattice but for HSE06 and r²SCAN+rVV10. The main method missed its check against published measurements, most of them taken from abstracts or at second hand: Griffith's toughness was off by 64% (1.3 MPa√m) at the median of 12 measured planes of metallic crystals, and too low in 9, as plastic flow adds to the real one, and the order was right in 60% of the pairs whose measurements differ by over 30%. The plane of lowest toughness was one that is seen to cleave most readily in 36 of 47 crystals."], "members": [{"member": "TiAl", "note": "From either of two starts, a single point for PBEsol's value kept under half the moments of the state that it repeats, so it may be another magnetic state's. From either of two starts, a single point for RPBE's value kept under half the moments of the state that it repeats, so it may be another magnetic state's. r²SCAN gave the host's atoms at the faces moments of up to 0.75 μB, though the crystal isn't a magnet. It tends to overstate metals' magnetism.", "r2SCAN": 0.76}, {"member": "CuAu", "r2SCAN": 0.447}]}]}